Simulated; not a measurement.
{"formula": "C16H13N3O5S", "space_group": "P-1", "property": "orbital make-up of the electronic states", "method": {"name": "r²SCAN+rVV10, with Löwdin's projections of the states", "program": "our DFT code", "known_error": "In our tests on 61 crystals, our DFT code and VASP agreed within 0.05 eV on a centre and 1 point on a share nine times in ten, but another choice of orbitals often changes a share by 10 to 60% of itself, and typically moves a centre by 0.1 eV, or by 0.3 for an early metal's d and 0.7 for a metal's p."}, "notes": ["Our DFT code projects the states on free atoms' orbitals, made orthogonal by Löwdin's method, and our own script averages over energy, so counts and shares are approximate.", "A shell's centre is the mean energy of the middle 80% of its filled states, over all its element's atoms, and its marks are the means around their 10% and 90% points. Its count includes its share of the bonds, so a formally empty shell has one too.", "Energies are from the valence-band top, and states are counted down to −12 eV. A shell may have gaps between its marks, so its centre is a mean and needn't be a level. Weight in a distant band can pull a mark far out, and the centre too.", "The shares of the highest filled and the lowest empty state are means over any states that are degenerate with them. Those within 0.3 eV can differ, since a flatter band nearby can outweigh that state.", "The rest of the states lies in shells that aren't named, such as most elements' outer s, or in no orbital, as between the atoms.", "The remaining notes are on the crystal's structure and ground state.", "In a crystal of molecules, the gap in r²SCAN+rVV10 was typically 35 to 45% narrower than by G₀W₀ in our tests."], "caution": "Some of these results are doubtful; see the notes after them.", "values": {"filled_shells": {"C 2p": {"electrons_per_atom": 2.8, "centre_eV": -4.67, "lower_mark_eV": -9.5, "upper_mark_eV": -1.0}, "H 1s": {"electrons_per_atom": 0.7, "centre_eV": -5.74, "lower_mark_eV": -10.0, "upper_mark_eV": -3.2}, "O 2p": {"electrons_per_atom": 4.7, "centre_eV": -2.72, "lower_mark_eV": -7.4, "upper_mark_eV": -0.5}, "N 2p": {"electrons_per_atom": 3.0, "centre_eV": -5.59, "lower_mark_eV": -10.1, "upper_mark_eV": -0.8}, "S 3p": {"electrons_per_atom": 1.5, "centre_eV": -6.15, "lower_mark_eV": -10.5, "upper_mark_eV": -3.8}}, "shares_within_0.3_eV_of_the_valence_band_top_percent": {"O 2p": 63, "C 2p": 35, "N 2p": 1, "the rest": 1}, "shares_within_0.3_eV_of_the_conduction_band_bottom_percent": {"O 2p": 42, "C 2p": 28, "N 2p": 27, "the rest": 3}, "shares_of_the_highest_filled_state_percent": {"O 2p": 94, "C 2p": 5, "the rest": 1}, "shares_of_the_lowest_empty_state_percent": {"O 2p": 42, "C 2p": 28, "N 2p": 26, "the rest": 4}}, "structure": {"cell": {"a": 5.82, "b": 7.24, "c": 17.636, "alpha": 78.03, "beta": 88.53, "gamma": 84.35}, "sites": [["C", "2i", 0.0109, 0.4071, 0.1867], ["C", "2i", 0.0213, 0.9079, 0.1399], ["C", "2i", 0.0773, 0.2543, 0.5022], ["C", "2i", 0.0731, 0.8345, 0.4439], ["C", "2i", 0.0779, 0.6128, 0.883], ["C", "2i", 0.1113, 0.643, 0.7444], ["C", "2i", 0.1504, 0.2123, 0.6597], ["C", "2i", 0.1654, 0.1823, 0.7445], ["C", "2i", 0.1603, 0.1335, 0.9015], ["C", "2i", 0.269, 0.3225, 0.5284], ["C", "2i", 0.2905, 0.6861, 0.8817], ["C", "2i", 0.3055, 0.3035, 0.6072], ["C", "2i", 0.3253, 0.7131, 0.7453], ["C", "2i", 0.3547, 0.1974, 0.8612], ["C", "2i", 0.3599, 0.2207, 0.7811], ["C", "2i", 0.4154, 0.7389, 0.8139], ["H", "2i", 0.015, 0.4267, 0.0632], ["H", "2i", 0.0436, 0.2692, 0.4412], ["H", "2i", 0.0383, 0.6271, 0.6906], ["H", "2i", 0.1427, 0.926, 0.3295], ["H", "2i", 0.1735, 0.9635, 0.1102], ["H", "2i", 0.1746, 0.4657, 0.1878], ["H", "2i", 0.15, 0.1168, 0.9639], ["H", "2i", 0.2258, 0.8932, 0.4585], ["H", "2i", 0.3895, 0.3899, 0.4863], ["H", "2i", 0.4501, 0.362, 0.628], ["H", "2i", 0.4229, 0.1998, 0.1854], ["H", "2i", 0.4981, 0.2313, 0.8921], ["H", "2i", 0.51, 0.2693, 0.7483], ["O", "2i", 0.2782, 0.6616, 0.0144], ["O", "2i", 0.3343, 0.8068, 0.5951], ["O", "2i", 0.3552, 0.4161, 0.3394], ["O", "2i", 0.375, 0.0827, 0.3316], ["O", "2i", 0.4276, 0.221, 0.0484], ["N", "2i", 0.0212, 0.8828, 0.2168], ["N", "2i", 0.0318, 0.853, 0.3683], ["N", "2i", 0.3871, 0.7104, 0.9539], ["S", "2i", 0.4961, 0.7601, 0.6593]], "relaxed_in": "r²SCAN+rVV10", "starting_structure": "a measured one from the Crystallography Open Database"}, "ground_state": {"method": "r²SCAN+rVV10", "program": "our DFT code", "energy_above_hull_meV_per_atom": 313, "magnetic_order": "none"}, "notes_on_the_results": {"notes": ["What a shell has below the lowest energy that is counted, as in the 2s bands of N, O and F, is left out, so its count can be short. That limit may run through a band here, so the marks and centres of H 1s, N 2p and S 3p may depend on it.", "The remaining notes are on the crystal's structure and ground state.", "Its volume ends 7% smaller than in the measured structure from which it began. The calculation leaves out thermal and zero-point expansion."]}, "run_times": {"this_property": ["Our DFT code, r²SCAN+rVV10 single point with density of states (76 atoms, 60 k-points, 320-point k-mesh for the density of states): 4.6 min on 16 vCPUs (Intel Xeon)."]}}